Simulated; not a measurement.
{"formula": "Zr2NiPdCu2Al2", "space_group": "P-4m2", "property": "relaxed structure and formation energy", "method": {"name": "r²SCAN", "program": "our DFT code", "known_error": "On alloys and other crystals with few anions or none in our tests, it missed measured formation enthalpies by 0.05 eV per atom and volumes by 1.5% on average. Its competing phases and elements may have used any of our builds. Put on one zero, their energies agreed within 0.13 meV per atom in nine of ten, but about one magnetic run in fifty ended in another state."}, "notes": ["A learned potential took the relaxation's first steps, and DFT finished it. No distortion of lower symmetry was looked for, except any that an order of spins or orbitals brings, so the crystal may be unstable against one.", "The hull is built from a list of measured and predicted phases of these elements, in the same method. Most of those were relaxed by a learned potential and then loosely by DFT, which in a few left the potential's cell as it was.", "In our tests the cohesive energies of 22 transition metals missed by 0.4 eV per atom on average, and a compound carries its elements' errors in proportion.", "The states at the Fermi level are averaged over about 0.1 eV.", "A label such as Cu1 counts that element's sites, in the structure's order.", "Our list of phases has no other structure of this formula, so none was compared."], "structure": {"cell": {"a": 4.39, "c": 6.283}, "sites": [["Zr", "2g", 0, 0.5, 0.237], ["Ni", "1a", 0, 0, 0], ["Pd", "1c", 0.5, 0.5, 0.5], ["Cu", "1b", 0.5, 0.5, 0], ["Cu", "1d", 0, 0, 0.5], ["Al", "2g", 0, 0.5, 0.754]], "relaxed_in": "r²SCAN", "before_relaxation": {"source": "a calculated one from the Open Quantum Materials Database", "space_group": "P-4m2", "cell": {"a": 4.415, "c": 6.293}, "sites": [["Zr", "2g", 0, 0.5, 0.2377], ["Ni", "1a", 0, 0, 0], ["Pd", "1c", 0.5, 0.5, 0.5], ["Cu", "1b", 0.5, 0.5, 0], ["Cu", "1d", 0, 0, 0.5], ["Al", "2g", 0, 0.5, 0.7543]]}}, "values": {"formation_energy_eV_per_atom": -0.568, "energy_above_hull_meV_per_atom": 20, "cohesive_energy_eV_per_atom": 4.96, "band_gap_eV": 0.0, "states_at_fermi_level_per_eV_per_atom": 0.37, "unenhanced_sommerfeld_coefficient_mJ_per_K2_per_mol_of_atoms": 0.88, "density_g_per_cm3": 7.25, "volume_Å3_per_atom": 15.14, "magnetic_order": "none", "dimensions_of_bonding": 3, "is_polar": false, "nearest_neighbours_Å": {"Zr–Cu": 2.65, "Zr–Ni": 2.65, "Cu–Al": 2.68, "Ni–Al": 2.68, "Pd–Al": 2.71}, "neighbours": {"Zr": "2 Ni at 2.65 Å, 4 Cu (2 at 2.65 and 2 at 2.75 Å), 2 Pd at 2.75 Å and 6 Al (1 at 3.03, 4 at 3.11 and 1 at 3.25 Å)", "Ni": "4 Zr at 2.65 Å, 4 Al at 2.68 Å and 6 Cu (4 at 3.10 and 2 at 3.14 Å)", "Pd": "4 Al at 2.71 Å, 4 Zr at 2.75 Å and 6 Cu (4 at 3.10 and 2 at 3.14 Å)", "Cu1": "4 Zr at 2.65 Å, 4 Al at 2.68 Å, 4 Ni at 3.10 Å and 2 Pd at 3.14 Å", "Cu2": "4 Al at 2.71 Å, 4 Zr at 2.75 Å, 4 Pd at 3.10 Å and 2 Ni at 3.14 Å", "Al": "2 Ni at 2.68 Å, 4 Cu (2 at 2.68 and 2 at 2.71 Å), 2 Pd at 2.71 Å and 6 Zr (1 at 3.03, 4 at 3.11 and 1 at 3.25 Å)"}, "lowest_mixture_of_other_formulas": [{"formula": "Zr3NiCu2Al3", "space_group": "P-62m", "share_of_atoms": 0.296, "formation_energy_eV_per_atom": -0.569, "structure_is_from": "OQMD"}, {"formula": "ZrNiAl", "space_group": "P-62m", "share_of_atoms": 0.276, "formation_energy_eV_per_atom": -0.677, "structure_is_from": "the Materials Project"}, {"formula": "ZrPdCu4", "space_group": "F-43m", "share_of_atoms": 0.276, "formation_energy_eV_per_atom": -0.342, "structure_is_from": "OQMD"}, {"formula": "PdAl", "space_group": "P2_13", "share_of_atoms": 0.088, "formation_energy_eV_per_atom": -0.926, "structure_is_from": "the Materials Project"}, {"formula": "Zr6Pd16Al7", "space_group": "Fm-3m", "share_of_atoms": 0.064, "formation_energy_eV_per_atom": -0.877, "structure_is_by_analogy": true}], "energy_above_that_mixture_meV_per_atom": 20}, "repeats": [{"of": "relaxation and ground state", "report": ["VASP relaxed Zr₂NiPdCu₂Al₂ again in r²SCAN, from our DFT code's structure but with its own starting spins, with VASP's own PAW files and energies of the elements. Our DFT code's values are in brackets.", "It has space group P-4m2, with a = 4.391 Å (4.390 Å), c = 6.271 Å (6.283 Å), and no atom shifted by more than 0.002 Å within the cell.", "Formation energy: −0.568 eV per atom (−0.568).", "Volume: 15.12 Å³ per atom (15.14).", "Gap: 0.00 eV (0.00)."], "run_times": {"this_calculation": ["The learned potential PET-OMat, finite-difference Hessian to precondition DFT's relaxation (8 atoms): 10 s on 4 vCPUs (AMD EPYC)."]}}], "notes_on_the_results": {"notes": ["The formation energy is relative to ω-Zr (lower in r²SCAN than its usual form), ferromagnetic fcc Ni, fcc Pd (ferromagnetic in r²SCAN, unlike the real metal; the moments lower that metal by about 10 meV per Pd atom), fcc Cu and fcc Al.", "No lower state came from starting with parallel or opposed spins."]}, "run_times": {"relaxation_and_ground_state": ["The learned potential PET-OMat, first guess at the structure, which DFT may not use (8 atoms): 11 s on 4 vCPUs (AMD EPYC).", "Our DFT code, r²SCAN single point, 9 runs: from 9 s (8 atoms, 72 k-points, spin-polarised) to 88 s (8 atoms, 720 k-points) on 4 vCPUs (Intel Xeon), summing to 4.6 min.", "Our DFT code, r²SCAN single point (16 atoms, 128 k-points, spin-polarised, light settings): 19 s on 16 vCPUs (Intel Xeon).", "Our DFT code, r²SCAN relaxation (8 atoms, 294 k-points, 4 steps): 16 s on 4 vCPUs (Intel Xeon).", "Our DFT code, r²SCAN single point with band energies (8 atoms, 392 k-points, bands at 186 k-points): 48 s on 4 vCPUs (Intel Xeon).", "Together these used 28 vCPU-minutes."]}}